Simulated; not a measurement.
{"formula": "Ag6CdF12", "space_group": "R-3", "property": "orbital make-up of the electronic states", "method": {"name": "r²SCAN, with Löwdin's projections of the states", "program": "our DFT code", "known_error": "In our tests on 61 crystals, our DFT code and VASP agreed within 0.05 eV on a centre and 1 point on a share nine times in ten, but another choice of orbitals often changes a share by 10 to 60% of itself, and typically moves a centre by 0.1 eV, or by 0.3 for an early metal's d and 0.7 for a metal's p."}, "notes": ["Our DFT code projects the states on free atoms' orbitals, made orthogonal by Löwdin's method, and our own script averages over energy, so counts and shares are approximate.", "A shell's centre is the mean energy of the middle 80% of its filled states, over all its element's atoms, and its marks are the means around their 10% and 90% points. Its count includes its share of the bonds, so a formally empty shell has one too.", "What a shell has below the lowest energy that is counted, as in the 2s bands of N, O and F, is left out, so its count can be short.", "In our tests against measurement (in arXiv:1505.05245 and arXiv:2007.11150), r²SCAN put the d states of Zn and Cd 1.6 to 3.2 eV too high.", "Energies are from the Fermi level, and states are counted down to −12 eV, or −17 for Cd 4d. A shell may have gaps between its marks, so its centre is a mean and needn't be a level. Weight in a distant band can pull a mark far out, and the centre too.", "Densities of states are of both spins, and are converged to about 5%, except beside narrow peaks and in dips. Those at the Fermi level are averaged over about 0.1 eV, so beside a steep edge they take in its tail.", "The rest of the states lies in shells that aren't named, such as most elements' outer s, or in no orbital, as between the atoms. Most metals' empty p shells aren't projected on, so their neighbours' counts and shares take in part of that weight.", "The remaining notes are on the crystal's structure and ground state.", "Without a U, r²SCAN can turn an insulating oxide or halide with moments into a metal.", "r²SCAN can give a metal moments that are too large, or that the real one lacks, and can choose the wrong order."], "values": {"filled_shells": {"Ag 4d": {"electrons_per_atom": 9.5, "centre_eV": -2.24, "lower_mark_eV": -4.8, "upper_mark_eV": -1.0}, "Cd 4d": {"electrons_per_atom": 9.9, "centre_eV": -6.26, "lower_mark_eV": -7.0, "upper_mark_eV": -3.4}, "F 2p": {"electrons_per_atom": 5.7, "centre_eV": -3.86, "lower_mark_eV": -5.5, "upper_mark_eV": -1.4}}, "states_at_the_fermi_level_per_eV_per_atom": 0.37, "mean_states_per_eV_per_atom_in_ranges_from_the_fermi_level": {"−1.5 to 0 eV": 0.8, "−0.3 to 0 eV": 0.34, "0 to 0.3 eV": 0.28, "0 to 1.5 eV": 0.14}, "shares_at_the_fermi_level_percent": {"Ag 4d": 66, "F 2p": 32, "the rest": 2}, "states_at_the_fermi_level_per_eV_per_atom_of_its_element": {"Ag 4d": 0.78, "Cd 4d": 0.023, "F 2p": 0.19}}, "structure": {"cell": {"a": 10.113, "c": 9.566}, "sites": [["Ag", "18f", 0.0391, 0.2593, 0.6539], ["Cd", "3a", 0, 0, 0], ["F", "18f", 0.0146, 0.1901, 0.8753], ["F", "18f", 0.0094, 0.2171, 0.3898]], "relaxed_in": "r²SCAN", "starting_structure": "a calculated one from the Alexandria database"}, "ground_state": {"method": "r²SCAN", "program": "our DFT code", "energy_above_hull_meV_per_atom": 38, "magnetic_order": "ferromagnetic"}, "notes_on_the_results": {"notes": ["Within 1.5 eV of the Fermi level the density of states, per eV and atom and averaged over about 0.1 eV, is highest (1.77) at the lower end of that range. Within 1.5 eV of the Fermi level it is lowest (0.000) at +1.40 eV."]}, "run_times": {"this_property": ["Our DFT code, r²SCAN single point with density of states (19 atoms, 6×6×6 k-mesh, 10×10×10 k-mesh for the density of states, spin-polarised): 47 s on 16 vCPUs (AMD EPYC)."]}}